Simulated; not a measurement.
{"formula": "Rb2Au2P2S6", "space_group": "C2/m", "property": "orbital make-up of the electronic states", "method": {"name": "r²SCAN+rVV10, with Löwdin's projections of the states", "program": "our DFT code", "known_error": "In our tests on 61 crystals, our DFT code and VASP agreed within 0.05 eV on a centre and 1 point on a share nine times in ten, but another choice of orbitals often changes a share by 10 to 60% of itself, and typically moves a centre by 0.1 eV, or by 0.3 for an early metal's d and 0.7 for a metal's p."}, "notes": ["Our DFT code projects the states on free atoms' orbitals, made orthogonal by Löwdin's method, and our own script averages over energy, so counts and shares are approximate.", "A shell's centre is the mean energy of the middle 80% of its filled states, over all its element's atoms, and its marks are the means around their 10% and 90% points. Its count includes its share of the bonds, so a formally empty shell has one too.", "Energies are from the valence-band top, and states are counted down to −12 eV, or −17 for Rb 4p, P 3p and S 3p. A shell may have gaps between its marks, so its centre is a mean and needn't be a level. Weight in a distant band can pull a mark far out, and the centre too.", "The shares of the highest filled and the lowest empty state are means over any states that are degenerate with them. Those within 0.3 eV can differ, since a flatter band nearby can outweigh that state.", "These states are calculated without spin–orbit coupling, which would split Au 5d and Rb 4p.", "The remaining notes are on the crystal's structure and ground state.", "The gap in r²SCAN+rVV10 is typically 20 to 30% too narrow, by our tests."], "caution": "Some of these results are doubtful; see the notes after them.", "values": {"filled_shells": {"Rb 4p": {"electrons_per_atom": 6.0, "centre_eV": -9.99, "lower_mark_eV": -10.1, "upper_mark_eV": -9.8}, "Au 5d": {"electrons_per_atom": 9.6, "centre_eV": -2.95, "lower_mark_eV": -4.7, "upper_mark_eV": -1.5}, "P 3p": {"electrons_per_atom": 2.9, "centre_eV": null, "lower_mark_eV": null, "upper_mark_eV": -2.6}, "S 3p": {"electrons_per_atom": 4.6, "centre_eV": -2.58, "lower_mark_eV": -6.3, "upper_mark_eV": -0.5}}, "shares_within_0.3_eV_of_the_valence_band_top_percent": {"S 3p": 84, "Au 5d": 12, "P 3p": 1, "the rest": 3}, "shares_within_0.3_eV_of_the_conduction_band_bottom_percent": {"P 3p": 19, "S 3p": 17, "Au 5d": 3, "the rest": 61}, "shares_of_the_highest_filled_state_percent": {"S 3p": 74, "Au 5d": 19, "the rest": 7}, "shares_of_the_lowest_empty_state_percent": {"P 3p": 17, "S 3p": 16, "Au 5d": 3, "the rest": 63}}, "structure": {"cell": {"a": 12.083, "b": 6.899, "c": 7.879, "beta": 114.35}, "sites": [["Rb", "4i", 0.2042, 0, 0.7343], ["Au", "4g", 0, 0.244, 0], ["P", "4i", 0.4726, 0, 0.3446], ["S", "4i", 0.2937, 0, 0.2085], ["S", "8j", 0.0604, 0.2517, 0.3177]], "relaxed_in": "r²SCAN+rVV10", "starting_structure": "a calculated one from the Open Quantum Materials Database"}, "ground_state": {"method": "r²SCAN+rVV10", "program": "our DFT code", "energy_above_hull_meV_per_atom": 0, "magnetic_order": "none"}, "notes_on_the_results": {"notes": ["Part of P 3p lies far down, among the s bands, which pull its lower mark down to −13.3 eV, and can pull its centre too, which comes out at −7.10 eV, so neither is given as a value.", "The highest energy at which Rb 4p holds most of the states is −9.79 eV, with no empty range between that and the next filled states.", "The rest of the states lies in shells that aren't named, such as most elements' outer s, or in no orbital, as between the atoms. At the conduction-band bottom it is so large that the named shells are a poor description. Most metals' empty p shells aren't projected on, so their neighbours' counts and shares take in part of that weight."]}, "run_times": {"this_property": ["Our DFT code, r²SCAN+rVV10 single point with density of states (12 atoms, 100 k-points, 800-point k-mesh for the density of states): 41 s on 16 vCPUs (Intel Xeon)."]}}